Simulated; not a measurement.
{"formula": "C16H13BrN4O4S", "space_group": "P-1", "property": "spin–orbit splittings at the band edges", "method": {"name": "r²SCAN with spin–orbit coupling", "program": "dft", "known_error": "In our tests on 11 semiconductors with no atom heavier than tellurium, r²SCAN's split-off energies were typically 5% under the measured ones (in Carrier and Wei, arXiv:cond-mat/0403409), while its gaps are usually too narrow, and its spin splittings have had only one test against measurement (Sakano et al., arXiv:1205.3005)."}, "notes": ["The bands, and so the gap, were made self-consistent with spin–orbit coupling, with no atom moved.", "The crystal has an inversion, which with time reversal keeps every level twofold, so no band's spins are split.", "Coordinates of k are in the reciprocal axes of the conventional cell."], "caution": "The crystal's structure or ground state is in some doubt; see the notes after the results.", "structure": {"cell": {"a": 7.945, "b": 8.944, "c": 12.615, "alpha": 87, "beta": 71.46, "gamma": 74.21}, "sites": [["C", "2i", 0.0793, 0.4817, 0.2573], ["C", "2i", 0.1102, 0.4569, 0.1439], ["C", "2i", 0.1146, 0.6073, 0.296], ["C", "2i", 0.1745, 0.563, 0.0689], ["C", "2i", 0.1792, 0.7159, 0.2211], ["C", "2i", 0.2077, 0.6938, 0.1056], ["C", "2i", 0.2201, 0.8456, 0.264], ["C", "2i", 0.2349, 0.9741, 0.5061], ["C", "2i", 0.2612, 0.0763, 0.6734], ["C", "2i", 0.2796, 0.0904, 0.5595], ["C", "2i", 0.3013, 0.1831, 0.7302], ["C", "2i", 0.2941, 0.961, 0.1847], ["C", "2i", 0.342, 0.2134, 0.5016], ["C", "2i", 0.3644, 0.3027, 0.6704], ["C", "2i", 0.3559, 0.7541, 0.9084], ["C", "2i", 0.3854, 0.3195, 0.5569], ["H", "2i", 0.0846, 0.3566, 0.1138], ["H", "2i", 0.0935, 0.6248, 0.3839], ["H", "2i", 0.2004, 0.5427, 0.9807], ["H", "2i", 0.1933, 0.8801, 0.5574], ["H", "2i", 0.2109, 0.9825, 0.7184], ["H", "2i", 0.2543, 0.0743, 0.2273], ["H", "2i", 0.282, 0.1754, 0.8189], ["H", "2i", 0.2542, 0.7421, 0.8706], ["H", "2i", 0.3576, 0.2238, 0.4133], ["H", "2i", 0.4181, 0.8443, 0.8662], ["H", "2i", 0.4348, 0.4136, 0.5128], ["H", "2i", 0.4441, 0.9216, 0.1486], ["H", "2i", 0.4621, 0.6444, 0.8991], ["O", "2i", 0.0094, 0.039, 0.1154], ["O", "2i", 0.3038, 0.0683, 0.9846], ["O", "2i", 0.3969, 0.393, 0.8284], ["O", "2i", 0.4667, 0.5195, 0.6767], ["N", "2i", 0.1973, 0.8545, 0.3703], ["N", "2i", 0.245, 0.9775, 0.4022], ["N", "2i", 0.2731, 0.7985, 0.0274], ["N", "2i", 0.4122, 0.4128, 0.7288], ["S", "2i", 0.207, 0.983, 0.0712], ["Br", "2i", 0.0138, 0.6601, 0.6379]], "relaxed_in": "r²SCAN+rVV10", "starting_structure": "a measured one from the Crystallography Open Database"}, "values": {"r²SCAN_gap_without_the_coupling_eV": 1.69, "r²SCAN_gap_with_the_coupling_eV": 1.69, "valence_top_at": "Γ", "conduction_bottom_at": "zone-boundary point k = (0.5, 0.5, 0.5)", "valence_spin_splitting_meV": 0, "valence_spin_splitting_coefficient_α_eV_Å": 0, "conduction_spin_splitting_meV": 0, "conduction_spin_splitting_coefficient_α_eV_Å": 0}, "ground_state": {"method": "r²SCAN+rVV10", "program": "dft", "energy_above_hull_meV_per_atom": 392, "magnetic_order": "none"}, "notes_on_the_results": {"notes": ["Without the coupling, neither edge is a threefold level that lies clear of the other bands, so no split-off energy is given.", "The remaining notes are on the crystal's structure and ground state.", "Its volume ends 6% smaller than in the measured structure from which it began. The calculation leaves out thermal and zero-point expansion.", "In our tests on crystals of molecules, so narrow a gap in r²SCAN+rVV10 was typically 25 to 40% narrower than HSE06's, which may itself be too narrow."]}, "run_times": {"this_property": ["r²SCAN single point, 2 runs (78 atoms): 5 s (12 k-points) and 19 s (60 k-points) on 16 vCPUs (AMD EPYC).", "r²SCAN single point with band energies, 3 runs (78 atoms, 12 k-points): from 12 s (bands at 30 k-points) to 24 s (bands at 67 k-points) on 16 vCPUs (AMD EPYC), summing to 59 s.", "r²SCAN+SOC single point with band energies (78 atoms, 12 k-points, with a search for the band edges over many further k-points): 25 s on 16 vCPUs (AMD EPYC).", "Together these used 29 vCPU-minutes."]}}